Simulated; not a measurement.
{"what": "The passage of one Sr atom through graphene with a six-atom hole (one ring) whose 6 rim atoms each carry one F.", "series": ["Metals through graphene with a six-atom hole (one ring) whose 6 rim atoms each carry one F (the metal changes)", "Sr through openings in graphene (the opening changes)"], "method": "Plane-wave PAW DFT in our DFT code, with a smooth cutoff about 570 eV, Gaussian smearing of 0.05 eV, a dipole correction and a search for lower electronic states at each minimum and top. Structures, and every value that names no other method, are from r²SCAN+rVV10 on a shifted 2×2 k-mesh, at its own lattice constant. The values of HSE06+rVV10, rev-vdW-DF2, RPBE are single points at those structures, and not their own minima or saddles. HSE06's rVV10 has our DFT code's own fitted damping. RPBE has no dispersion. Each value under energies includes the change that r²SCAN+rVV10 gave on a shifted 4×4 k-mesh. The periodic cell is neutral, with one guest, and the sheet free-standing, with no substrate, metal film or field. Energies are static, with no zero-point or thermal terms, and with collinear spin and no spin–orbit coupling.", "search": "The learned potential PET-MAD-S 1.6 proposed the structures: it dropped the atom on up to ten spots of each face (or of one, where they're alike) and put it at 16 random places in the sheet, all within 2.3 Å of the defect's middle, and relaxed 5 ways through, of which 1 had its minima relaxed in DFT. The minima and tops given here were then relaxed in r²SCAN+rVV10, with every atom free and the cell fixed, the tops by a climbing elastic band. The atom was also dropped into the widest channel in r²SCAN+rVV10 itself. The path is the lowest over all those hops, which may be joined through copies by symmetry. Hops that looked far lower than the highest weren't climbed. No path was tried on which the atom stays behind in place of one of the sheet's, so a lower route may exist.", "lab_check": "The barriers are unchecked, as we found no measured one for a metal's passage through a known opening. Against related measurements, mostly on supported sheets or bulk crystals, r²SCAN+rVV10 missed two of our marks. Taking a top under the free atom's energy plus 0.3 eV as passable, it gave 4 of 5 reported outcomes (3 of them inferred with DFT's help), but not the only one that was blocked, Au at bilayer silica. For K on graphene it gave a binding 46% (0.46 eV) stronger, and a height just over 7% lower, than those on graphite, against marks of 25% and 7%. It met our marks on 6 bond lengths in graphene's holes (1.2% off on average; 4 are EXAFS fits of N-doped carbon powders) and on adatoms' sites and magnetism (5 of 6 right, but not Co's site).", "known_errors": "The search can miss a lower path or minimum. A second one, with other random starts and twice the effort, moved 5 of 58 random cases' barriers by over 0.1 eV: one down by 0.4 eV (53%), and four up by 8 to 14%. Another learned potential led DFT to a barrier over 0.1 eV lower in 2 of 27 (by 4 to 5%), and to such a deeper minimum in 1 of 28 (by 7% of its binding). Cells about twice as large moved 10 barriers by 0.05 eV on average (1.5% of their mean, but 45% of the smallest), and their binding energies by up to 7%, though the cases that depend most on the k-mesh weren't among them. In 4 cases VASP, on the same structures, differed by up to 0.02 eV in the barrier (at most 8%) and up to 0.13 eV in the binding energy (29% of that one).", "definitions": "A minimum counts if the guest has pulled none of the sheet's atoms from its place and lies within 3.1 Å of the defect's axis, or else only where no other was found. A landing is the lowest such one that an atom dropped from that side relaxed into, which can lie within the sheet, or at which the proposed paths stopped at over 0.5 Å from the middle on that side, if the way from there has the same top. A barrier is the path's top over that landing, so it leaves out the energy to get away again afterwards. The binding energy is the free atom's and the empty sheet's, less that of the deepest minimum that counts, which needn't lie on the path. A height is over the sheet's middle plane, as that lies about the atom. The solid metal is fcc Sr.", "empty_sheet": {"cell": "C66F6", "unstrained_lattice_constant_A": 2.455, "faces_are_alike": true, "widest_straight_channel_radius_to_the_nuclei_A": 1.74, "buckling_A": 0.48, "cell_moment_muB": {"r²SCAN+rVV10": 0.0, "HSE06+rVV10": 0.0, "rev-vdW-DF2": 0.0, "RPBE": 0.0}, "work_function_of_the_upper_face_eV": 4.32, "about": "This is the lowest form that was found from starts near the plain cut. One whose atoms have hopped to other sites could be lower.", "largest_move_as_the_opening_relaxed_A": 0.26}, "free_atom_moment_muB": {"r²SCAN+rVV10": 0.0, "HSE06+rVV10": 0.0, "rev-vdW-DF2": 0.0, "RPBE": 0.0}, "outcome": "A trap lies on the path, out of which the atom has to climb about 2.7 eV in r²SCAN+rVV10, more than the barrier from above. In r²SCAN+rVV10 the opening holds the atom 0.5 eV more tightly than the perfect sheet does, so getting away costs more than passing.", "energies": {"barrier_from_above_eV": {"r²SCAN+rVV10": 0.31, "HSE06+rVV10": 0.31, "rev-vdW-DF2": 0.19, "RPBE": 0.08}, "binding_energy_eV": {"r²SCAN+rVV10": 1.77, "HSE06+rVV10": 1.15, "rev-vdW-DF2": 1.32, "RPBE": 0.54}, "top_over_the_free_atom_eV": {"r²SCAN+rVV10": -1.46, "HSE06+rVV10": -0.84, "rev-vdW-DF2": -1.13, "RPBE": -0.46}, "deepest_minimum_over_the_solid_metal_eV": {"r²SCAN+rVV10": 0.21}, "top_over_the_solid_metal_eV": {"r²SCAN+rVV10": 0.51}, "deepest_minimum_over_an_adatom_on_the_perfect_sheet_eV": {"r²SCAN+rVV10": -0.52, "HSE06+rVV10": -0.14, "rev-vdW-DF2": -0.38, "RPBE": -0.18}, "top_over_an_adatom_on_the_perfect_sheet_eV": {"r²SCAN+rVV10": -0.21, "HSE06+rVV10": 0.18, "rev-vdW-DF2": -0.2, "RPBE": -0.09}}, "agreement": {"barrier_from_above": "The 4 functionals span 0.23 eV (74% of r²SCAN+rVV10's value), and agree on the sign.", "binding_energy": "The 4 functionals span 1.23 eV (69% of r²SCAN+rVV10's value), and agree on the sign.", "top_over_the_free_atom": "The 4 functionals span 1.00 eV (68% of r²SCAN+rVV10's value), and agree on the sign."}, "landing_from_above": {"height_A": 1.36, "nearest_neighbours_A": {"F": [2.25, 2.25, 2.25, 2.45, 2.45, 2.45]}, "guest_hirshfeld_moment_muB": 0.0, "guest_bader_charge_e": 1.74, "largest_move_of_a_sheet_atom_A": 0.94, "cell_moment_muB": {"r²SCAN+rVV10": 0.0, "HSE06+rVV10": 0.0, "rev-vdW-DF2": 0.0, "RPBE": 0.0}, "about_the_moments": "On the finer k-mesh r²SCAN+rVV10 gives the cell 0.54 μB, so these moments, and the splitting of any levels, come partly from the coarser one.", "work_function_of_the_upper_face_eV": 2.38}, "top_of_the_path": {"height_A": 1.01, "nearest_neighbours_A": {"F": [2.25, 2.25, 2.3, 2.42, 2.48, 2.49], "C": [2.62]}, "guest_hirshfeld_moment_muB": 0.0, "guest_bader_charge_e": 1.68, "largest_move_of_a_sheet_atom_A": 1.15, "cell_moment_muB": {"r²SCAN+rVV10": 0.0, "HSE06+rVV10": 0.0, "rev-vdW-DF2": 0.0, "RPBE": 0.0}, "work_function_of_the_upper_face_eV": 3.25, "energy_of_bending_the_sheet_alone_eV": 3.7}, "lower_minimum_with_an_atom_of_the_sheet_out_of_its_place": {"under_the_deepest_that_counts_eV": 2.47, "height_A": 0.99, "from_the_axis_A": 0.87, "nearest_neighbours_A": {"F": [2.12, 2.5, 2.51, 2.69, 2.71], "C": [2.58]}, "sheet_bonds_opened": ["C–F from 1.33 to 3.91 Å"]}, "path": {"about": "From above to below, in r²SCAN+rVV10, without the finer mesh. Energies count from the landing from above, and the images' include the smearing's entropy.", "steps": [{"minimum_eV": 0.0, "height_A": 1.36, "nearest_neighbours_A": {"F": [2.25, 2.25, 2.25, 2.45, 2.45, 2.45]}}, {"hop": "climbed", "top_eV": 0.03, "images_height_A": [1.36, 1.35, 1.39, 1.27, 0.99], "images_eV": [0.0, 0.03, -1.33, -2.36, -2.47], "images_cell_moment_muB": [0.0, 1.0, 1.2, 0.0, 0.0]}, {"minimum_eV": -2.47, "height_A": 0.99, "nearest_neighbours_A": {"F": [2.12, 2.5, 2.51, 2.69, 2.71], "C": [2.58]}}, {"hop": "climbed", "top_eV": 0.27, "images_height_A": [0.99, 1.23, 1.31, 1.01, -0.06, -0.98, -0.99], "images_eV": [-2.47, -2.0, 0.07, 0.27, -0.77, -2.12, -2.47], "images_cell_moment_muB": [0, 0, 0, 0, 0, 0, 0]}, {"minimum_eV": -2.47, "height_A": -0.99, "nearest_neighbours_A": {"F": [2.12, 2.5, 2.51, 2.69, 2.71], "C": [2.58]}}, {"hop": "a copy of another by symmetry", "top_eV": 0.03, "images_height_A": [-0.99, -1.27, -1.39, -1.35, -1.36], "images_eV": [-2.47, -2.36, -1.33, 0.03, 0.0], "images_cell_moment_muB": [0.0, 0.0, 1.2, 1.0, 0.0]}, {"minimum_eV": 0.0, "height_A": -1.36, "nearest_neighbours_A": {"F": [2.25, 2.25, 2.25, 2.45, 2.45, 2.45]}}], "crosses_this_far_from_the_axis_A": 0.7}, "structures": {"about": "Cartesian positions in Å, from r²SCAN+rVV10, of the guest and of 24 of the sheet's atoms about its way.", "cell": [[14.728, 0.0, 0.0], [-7.364, 12.755, 0.0], [0.0, 0.0, 14.0]], "empty": ["C -1.23 3.56 0.01", "C 0.00 2.94 0.24", "C 2.47 -2.84 0.01", "C 2.54 -1.47 0.24", "C 2.54 1.47 -0.24", "C 3.69 0.72 -0.01", "C 1.23 3.56 0.01", "C 2.47 2.84 -0.01", "C 3.69 -0.72 0.01", "C -3.69 0.72 -0.01", "C -2.47 -2.84 0.01", "C -1.23 -3.56 -0.01", "C -3.69 -0.72 0.01", "C -2.54 -1.47 0.24", "C -2.54 1.47 -0.24", "C -2.47 2.84 -0.01", "C 0.00 -2.94 -0.24", "C 1.23 -3.56 -0.01", "F -1.50 -0.87 0.82", "F -1.50 0.87 -0.82", "F 0.00 1.74 0.82", "F 1.50 0.87 -0.82", "F 1.50 -0.87 0.82", "F 0.00 -1.74 -0.82"], "landing_from_above": ["Sr 0.00 0.00 1.95", "C -1.24 3.61 0.14", "C 0.00 3.12 0.50", "C 2.51 -2.88 0.16", "C 2.71 -1.56 0.51", "C 2.55 1.47 0.22", "C 3.71 0.70 0.19", "C 1.24 3.61 0.14", "C 2.46 2.86 0.19", "C 3.75 -0.73 0.15", "C -3.71 0.70 0.19", "C -2.51 -2.88 0.16", "C -1.25 -3.56 0.20", "C -3.75 -0.73 0.15", "C -2.71 -1.56 0.52", "C -2.55 1.47 0.23", "C -2.46 2.86 0.19", "C 0.00 -2.94 0.24", "C 1.25 -3.57 0.20", "F -1.93 -1.11 1.62", "F -1.35 0.78 0.06", "F 0.00 2.23 1.60", "F 1.35 0.78 0.06", "F 1.93 -1.11 1.61", "F 0.00 -1.56 0.07"], "top_of_the_path": ["Sr -0.01 -0.37 1.61", "C -1.24 3.58 0.11", "C 0.00 3.06 0.46", "C 2.52 -2.89 0.34", "C 2.79 -1.54 0.61", "C 2.57 1.45 0.09", "C 3.73 0.70 0.09", "C 1.24 3.58 0.12", "C 2.47 2.84 0.12", "C 3.77 -0.74 0.09", "C -3.73 0.70 0.09", "C -2.52 -2.89 0.34", "C -1.25 -3.55 0.45", "C -3.77 -0.74 0.09", "C -2.79 -1.54 0.62", "C -2.57 1.45 0.09", "C -2.47 2.84 0.12", "C 0.00 -2.85 0.75", "C 1.25 -3.55 0.45", "F -2.17 -0.98 1.75", "F -1.41 0.75 -0.11", "F 0.00 2.04 1.41", "F 1.41 0.75 -0.10", "F 2.16 -0.98 1.72", "F 0.00 -1.57 -0.35"]}, "run_times": ["relaxation with r²SCAN+rVV10 in our DFT code (2 atoms): 4 s on 8 vCPUs (AMD EPYC).", "starting structures, relaxed by the learned potential PET-MAD-S 1.6 (72 atoms): 56 s on 4 vCPUs (AMD EPYC).", "r²SCAN+rVV10 relaxations in our DFT code, with searches for lower electronic states, 15 runs (72 to 73 atoms): 156 to 720 s each on 16 vCPUs (AMD EPYC, Intel Xeon, Intel Xeon Platinum 8488C).", "a search for resting places and paths, by the learned potential PET-MAD-S 1.6 (73 atoms): 850 s on 8 vCPUs (AMD EPYC).", "r²SCAN+rVV10 climbing elastic band in our DFT code, with a search for lower electronic states at its top, 3 runs (73 atoms): 486 to 2,384 s each on 16 vCPUs (Intel Xeon).", "single points in our DFT code, with searches for lower electronic states, by r²SCAN+rVV10, rev-vdW-DF2, RPBE, 4 runs (1 to 73 atoms): 103 to 1,554 s each on 16 vCPUs (AMD EPYC, AMD EPYC 9755, Intel Xeon).", "HSE06+rVV10 single point in our DFT code, started from r²SCAN+rVV10's, with searches for lower electronic states, 4 runs (1 to 73 atoms): 17 to 44 s each on one H100.", "single points in our DFT code, with searches for lower electronic states, by r²SCAN+rVV10 (72 atoms): 285 s on 16 vCPUs (Intel Xeon).", "r²SCAN+rVV10 relaxation of the solid metal in our DFT code (1 atoms): 65 s on 8 vCPUs (Intel Xeon)."]}